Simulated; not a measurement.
{"formula": "Tm3PbC", "space_group": "Pm-3m", "property": "plasma frequency and Fermi velocity", "method": {"name": "r²SCAN", "program": "Our DFT code and BoltzTraP2 26.3.1", "known_error": "In our tests on 28 metals, its plasma frequencies missed the measured ones by 13% in the median and were mostly too high, most of all in the magnets Fe and FeSn, at 1.7 and 2.6 times the measured."}, "notes": ["BoltzTraP2 interpolated the bands from 85 irreducible k-points. The sums over the Fermi surface are at 300 K, without spin–orbit coupling. The plasma frequency is Drude's, unscreened. All electrons are taken to have one mean free path λ, which isn't calculated. Correlations that make electrons heavier are left out.", "The remaining notes are on the crystal's structure and ground state.", "Tm is calculated as trivalent, with its 4f electrons held in the core, so their moment and levels are left out. Its PAW file is pslibrary's, regenerated with an added f projector that was set by agreement with VASP.", "The ground state's values with spin–orbit coupling are our DFT code's without it, plus the changes that VASP finds in r²SCAN, since our DFT code can't add it with our PAW files that hold 4f electrons in the core."], "values": {"plasma_frequency_eV": 3.53, "rms_fermi_velocity_1e5_m_per_s": 5.02, "resistivity_times_mean_free_path_1e-16_ohm_m2": 20.2}, "structure": {"cell": {"a": 4.803}, "sites": [["Tm", "3c", 0, 0.5, 0.5], ["Pb", "1a", 0, 0, 0], ["C", "1b", 0.5, 0.5, 0.5]], "relaxed_in": "r²SCAN", "starting_structure": "a calculated one from the Materials Project"}, "ground_state": {"method": "r²SCAN", "program": "our DFT code", "energy_above_hull_meV_per_atom": 0, "magnetic_order_without_4f_moments": "none"}, "notes_on_the_results": {"notes": ["On their own k-mesh, these sums have 0.42 states per eV and atom at the Fermi level."]}, "run_times": {"this_property": ["Our DFT code, r²SCAN single point with band energies, 3 runs (5 atoms, 500 k-points): from 9 s (bands at 40 k-points) to 15 s (bands at 320 k-points) on 4 vCPUs (AMD EPYC), summing to 33 s.", "BoltzTraP2, band interpolation and Boltzmann transport, 2 runs (5 atoms, 5 bands): 3 s (40 irreducible k-points) and 3 s (85 irreducible k-points) on 4 vCPUs (AMD EPYC).", "Together these used 2.6 vCPU-minutes."]}}